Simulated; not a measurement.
{"formula": "C15H13ClN4O", "space_group": "P-1", "property": "orbital make-up of the electronic states", "method": {"name": "r²SCAN+rVV10, with Löwdin's projections of the states", "program": "our DFT code", "known_error": "In our tests on 61 crystals, our DFT code and VASP agreed within 0.05 eV on a centre and 1 point on a share nine times in ten, but another choice of orbitals often changes a share by 10 to 60% of itself, and typically moves a centre by 0.1 eV, or by 0.3 for an early metal's d and 0.7 for a metal's p."}, "notes": ["Our DFT code projects the states on free atoms' orbitals, made orthogonal by Löwdin's method, and our own script averages over energy, so counts and shares are approximate.", "A shell's centre is the mean energy of the middle 80% of its filled states, over all its element's atoms, and its marks are the means around their 10% and 90% points. Its count includes its share of the bonds, so a formally empty shell has one too.", "Energies are from the valence-band top, and states are counted down to −12 eV. A shell may have gaps between its marks, so its centre is a mean and needn't be a level. Weight in a distant band can pull a mark far out, and the centre too.", "The shares of the highest filled and the lowest empty state are means over any states that are degenerate with them. Those within 0.3 eV can differ, since a flatter band nearby can outweigh that state.", "The rest of the states lies in shells that aren't named, such as most elements' outer s, or in no orbital, as between the atoms.", "The remaining notes are on the crystal's structure and ground state.", "In a crystal of molecules, the gap in r²SCAN+rVV10 was typically 35 to 45% narrower than by G₀W₀ in our tests."], "caution": "Some of these results are doubtful; see the notes after them.", "values": {"filled_shells": {"C 2p": {"electrons_per_atom": 2.7, "centre_eV": -4.89, "lower_mark_eV": -9.4, "upper_mark_eV": -1.0}, "H 1s": {"electrons_per_atom": 0.7, "centre_eV": -5.93, "lower_mark_eV": -9.9, "upper_mark_eV": -3.0}, "O 2p": {"electrons_per_atom": 4.7, "centre_eV": -3.79, "lower_mark_eV": -7.3, "upper_mark_eV": -0.9}, "N 2p": {"electrons_per_atom": 3.4, "centre_eV": -5.23, "lower_mark_eV": -10.4, "upper_mark_eV": -0.7}, "Cl 3p": {"electrons_per_atom": 5.1, "centre_eV": -3.38, "lower_mark_eV": -6.6, "upper_mark_eV": -1.5}}, "shares_within_0.3_eV_of_the_valence_band_top_percent": {"C 2p": 47, "N 2p": 37, "O 2p": 15, "the rest": 1}, "shares_within_0.3_eV_of_the_conduction_band_bottom_percent": {"C 2p": 72, "N 2p": 22, "H 1s": 1, "the rest": 5}, "shares_of_the_highest_filled_state_percent": {"C 2p": 49, "N 2p": 35, "O 2p": 14, "the rest": 1}, "shares_of_the_lowest_empty_state_percent": {"C 2p": 71, "N 2p": 23, "H 1s": 1, "the rest": 5}}, "structure": {"cell": {"a": 7.029, "b": 7.342, "c": 14.095, "alpha": 88.55, "beta": 78.74, "gamma": 71.33}, "sites": [["C", "2i", 0.0011, 0.1709, 0.127], ["C", "2i", 0.0286, 0.0522, 0.205], ["C", "2i", 0.0703, 0.329, 0.1192], ["C", "2i", 0.1301, 0.0927, 0.2728], ["C", "2i", 0.1675, 0.3707, 0.189], ["C", "2i", 0.2009, 0.2492, 0.2658], ["C", "2i", 0.2313, 0.518, 0.5178], ["C", "2i", 0.2323, 0.547, 0.1835], ["C", "2i", 0.2322, 0.3327, 0.5422], ["C", "2i", 0.2825, 0.6291, 0.5805], ["C", "2i", 0.2839, 0.2596, 0.6284], ["C", "2i", 0.3338, 0.5576, 0.6676], ["C", "2i", 0.3341, 0.372, 0.6925], ["C", "2i", 0.3825, 0.2872, 0.783], ["C", "2i", 0.5007, 0.2211, 0.9209], ["H", "2i", 0.0342, 0.065, 0.7861], ["H", "2i", 0.0462, 0.4237, 0.0593], ["H", "2i", 0.0788, 0.8583, 0.9264], ["H", "2i", 0.1614, 0.6436, 0.1304], ["H", "2i", 0.1928, 0.5741, 0.4497], ["H", "2i", 0.1829, 0.6243, 0.2539], ["H", "2i", 0.1933, 0.2441, 0.4936], ["H", "2i", 0.2838, 0.7728, 0.5615], ["H", "2i", 0.2777, 0.279, 0.3203], ["H", "2i", 0.2877, 0.1146, 0.647], ["H", "2i", 0.3716, 0.6451, 0.7167], ["H", "2i", 0.4107, -0.0302, 0.9348], ["H", "2i", 0.5104, 0.4158, 0.0939], ["O", "2i", 0.4184, 0.7706, 0.009], ["N", "2i", 0.3457, 0.1293, 0.8134], ["N", "2i", 0.4167, 0.0913, 0.8977], ["N", "2i", 0.4577, 0.4897, 0.1593], ["N", "2i", 0.4752, 0.3504, 0.8474], ["Cl", "2i", 0.1598, 0.9484, 0.3724]], "relaxed_in": "r²SCAN+rVV10", "starting_structure": "a measured one from the Crystallography Open Database"}, "ground_state": {"method": "r²SCAN+rVV10", "program": "our DFT code", "energy_above_hull_meV_per_atom": 275, "magnetic_order": "none"}, "notes_on_the_results": {"notes": ["What a shell has below the lowest energy that is counted, as in the 2s bands of N, O and F, is left out, so its count can be short. That limit may run through a band here, so the marks and centres of N 2p may depend on it.", "The remaining notes are on the crystal's structure and ground state.", "Its volume ends 6% smaller than in the measured structure from which it began. The calculation leaves out thermal and zero-point expansion."]}, "run_times": {"this_property": ["Our DFT code, r²SCAN+rVV10 single point with density of states (68 atoms, 48 k-points, 288-point k-mesh for the density of states): 2.5 min on 16 vCPUs (AMD EPYC)."]}}